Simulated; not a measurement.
{"formula": "Hf3Nb2Ge3", "space_group": "P6_3/mcm", "property": "relaxed structure and formation energy", "method": {"name": "r²SCAN", "program": "dft", "known_error": "On alloys and other crystals with few anions or none in our tests, it missed measured formation enthalpies by 0.05 eV per atom and volumes by 1.5% on average. Its competing phases and elements may have used any of our builds. Put on one zero, their energies agreed within 0.13 meV per atom in nine of ten, but about one magnetic run in fifty ended in another state."}, "notes": ["A learned potential took the relaxation's first steps, and DFT finished it. No distortion of lower symmetry was looked for, except any that an order of spins or orbitals brings, so the crystal may be unstable against one.", "The values with spin–orbit coupling rest on a further run, with no atom moved. All the others leave it out.", "The hull is built from a list of measured and predicted phases of these elements, in the same method. Most of those were relaxed by a learned potential and then loosely by DFT, which in a few left the potential's cell as it was.", "In our tests the cohesive energies of 22 transition metals missed by 0.4 eV per atom on average, and a compound carries its elements' errors in proportion.", "The states at the Fermi level are averaged over about 0.1 eV.", "The formation energy is relative to hcp Hf, bcc Nb and diamond Ge.", "Our list of phases has no other structure of this formula, so none was compared."], "structure": {"cell": {"a": 7.873, "c": 5.397}, "sites": [["Hf", "6g", 0.2554, 0, 0.25], ["Nb", "4d", "1/3", "2/3", 0], ["Ge", "6g", 0.6101, 0, 0.25]], "relaxed_in": "r²SCAN", "before_relaxation": {"source": "a guess, made by putting other elements into a known structure and scaling its cell", "space_group": "P6_3/mcm", "cell": {"a": 7.935, "c": 5.445}, "sites": [["Hf", "6g", 0.2552, 0, 0.25], ["Nb", "4d", "1/3", "2/3", 0], ["Ge", "6g", 0.6083, 0, 0.25]]}}, "values": {"formation_energy_eV_per_atom": -0.728, "energy_above_hull_meV_per_atom": 0, "cohesive_energy_eV_per_atom": 6.18, "band_gap_eV": 0.0, "states_at_fermi_level_per_eV_per_atom": 0.54, "unenhanced_sommerfeld_coefficient_mJ_per_K2_per_mol_of_atoms": 1.28, "density_g_per_cm3": 10.76, "volume_Å3_per_atom": 18.11, "magnetic_order": "none", "formation_energy_with_spin_orbit_eV_per_atom": -0.731, "band_gap_with_spin_orbit_eV": 0.0, "states_at_fermi_level_with_spin_orbit_per_eV_per_atom": 0.55, "dimensions_of_bonding": 3, "is_polar": false, "nearest_neighbours_Å": {"Hf–Ge": 2.7, "Nb–Nb": 2.7}, "neighbours": {"Hf": "5 Ge (2 at 2.70, 1 at 2.79 and 2 at 2.90 Å), 4 Nb at 3.27 Å and 6 Hf (4 at 3.37 and 2 at 3.48 Å)", "Nb": "2 Nb at 2.70 Å, 6 Ge at 2.78 Å and 6 Hf at 3.27 Å", "Ge": "5 Hf (2 at 2.70, 1 at 2.79 and 2 at 2.90 Å) and 4 Nb at 2.78 Å"}, "shortest_distances_of_other_pairs_Å": {"Ge–Ge": 3.21}, "lowest_mixture_of_other_formulas": [{"formula": "Hf2NbGe2", "space_group": "P4/mbm", "share_of_atoms": 0.625, "formation_energy_eV_per_atom": -0.746, "structure_is_from": "Alexandria"}, {"formula": "HfNbGe", "space_group": "Pnma", "share_of_atoms": 0.375, "formation_energy_eV_per_atom": -0.696, "structure_is_by_analogy": true}], "energy_above_that_mixture_meV_per_atom": -1}, "notes_on_the_results": {"notes": ["The relaxed crystal is itself among the listed phases, one from our own calculations.", "No lower state came from starting with parallel or opposed spins."]}, "run_times": {"relaxation_and_ground_state": ["The learned potential PET-MAD, first guess at the structure, which DFT may not use (16 atoms): 10 s on 4 vCPUs (Intel Xeon).", "r²SCAN single point, 10 runs (16 atoms): from 20 s (175 k-points, light settings) to 71 s (175 k-points, spin-polarised, light settings) on 4 vCPUs (Intel Xeon), summing to 6.4 min.", "r²SCAN single point, 3 runs (spin-polarised, light settings): from 16 s (16 atoms, 175 k-points) to 43 s (32 atoms, 100 k-points) on 16 vCPUs, summing to 98 s.", "r²SCAN relaxation (16 atoms, 175 k-points, 5 steps): 7 s on 16 vCPUs (AMD EPYC).", "r²SCAN single point with band energies (16 atoms, 200 k-points, bands at 96 k-points): 11 s on 16 vCPUs (AMD EPYC).", "r²SCAN single point with density of states (16 atoms, 96 k-points, 768-point k-mesh for the density of states): 9 s on 16 vCPUs (AMD EPYC).", "r²SCAN+SOC single point with density of states (16 atoms, 96 k-points, 768-point k-mesh for the density of states): 29 s on 16 vCPUs (AMD EPYC).", "Together these used 67 vCPU-minutes."]}}